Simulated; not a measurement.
{"material": "amorphous Ge₈Se₆₀Te₃₂", "family": "infrared chalcogenide glasses", "design": {"base": "Se", "second": "Ge", "second_percent": 8, "third": "Te", "third_percent": 32, "fourth": null, "fourth_percent": 0}, "nominal_atomic_percent": {"Ge": 8.0, "Se": 60.0, "Te": 32.0}, "method": "A learned potential (a NEP) made 4 melts of about 100 atoms at 1400 K. The DFT code then cooled them on r²SCAN+rVV10's own forces, from 1200 to 300 K at 14 K/ps under 0.3 GPa, at Γ, with large-core PAW datasets, a cutoff of 300 eV, a smearing of 0.15 eV, steps of 10 fs and a loose convergence of the electrons. It then relaxed the atoms and the volume at 0 K, with its usual datasets. The load was chosen to bring six trial glasses near their measured densities when a learned potential cooled them. So fast a quench leaves more disorder than a real glass has, and the composition may really crystallise or unmix. The DFT code calculated the cells in r²SCAN+rVV10 at Γ, without spin. A cell counts as relaxed if no force is over 0.15 eV/Å. A learned potential proposes how the ions follow a strain or a field, and directions in which it slides are pinned. That can leave one cell's modulus a fifth too high. The moduli are Voigt's averages, an upper bound. Neighbours are counted within 0.4 Å of the sum of their covalent radii but not across four-membered rings, and their means are over the atoms. The mean bond length averages each kind of bond's median. The formation energy is from the elements' crystals, in the same build and at the same cutoff but on their own k-meshes, with no correction. The electrons' responses are plain r²SCAN's. ε∞ and the Born charges are by perturbation theory, on a shifted 2×2×2 mesh. The spectrum is the DFT code's, of independent electrons on a 2×2×2 mesh, with the empty bands raised by HSE06's shift. Tauc's line is fitted where α is 100,000 to 400,000 per cm. The index is at 1550 nm, from that spectrum alone. The index leaves out the defects' absorption, below the Tauc gap or under 0.25 eV in r²SCAN. From that cut up to the foot of the range of Tauc's fit, or to 0.2 eV above the cut if that is higher, ε₂ is capped by a curve of Tauc's form, (1 − cut/E)², which is scaled to meet the spectrum there, so that ε₂ falls to zero with no step. That shape is a choice. The index's standard error holds the cut and the cap still. A nearly gapless cell's index can be a fifth from the others'. In plain r²SCAN the mean gap of the cells is 0.82 eV at Γ, but 0.71 eV on the spectrum's mesh, so a gap at Γ can overstate a cell's band gap.", "check_against_measurements": "None of these values has been checked against measurements.", "density_g_per_cm3": {"mean": 4.773, "standard_error": 0.012, "cells": 4}, "youngs_modulus_gpa": null, "refractive_index": {"mean": 3.102, "standard_error": 0.031, "cells": 4}, "static_dielectric_constant": {"mean": 14.113, "standard_error": 0.493, "cells": 4}, "tauc_gap_ev": {"mean": 1.15, "standard_error": 0.053, "cells": 4}, "mean_coordination": {"mean": 2.215, "standard_error": 0.019, "cells": 4}, "mean_bond_length_angstrom": {"mean": 2.5, "standard_error": 0.003, "cells": 4}, "formation_energy_ev_per_atom": {"mean": 0.022, "standard_error": 0.002, "cells": 4}, "reuss_lower_bound_on_youngs_modulus_gpa": null, "neighbours": {"Ge": {"Se": {"number": 3.688, "median_distance_angstrom": 2.385}, "Te": {"number": 0.312, "median_distance_angstrom": 2.603}}, "Se": {"Ge": {"number": 0.492, "median_distance_angstrom": 2.385}, "Se": {"number": 0.75, "median_distance_angstrom": 2.367}, "Te": {"number": 0.754, "median_distance_angstrom": 2.569}}, "Te": {"Ge": {"number": 0.078, "median_distance_angstrom": 2.603}, "Se": {"number": 1.414, "median_distance_angstrom": 2.569}, "Te": {"number": 0.688, "median_distance_angstrom": 2.778}}}, "spectrum": {"note": "Near and below the gap it includes the defect states that so fast a quench leaves. There one cell's transition can dominate, and so coarse a mesh can exaggerate it. Points that those lowest transitions dominate are left out.", "photon_energy_ev": [0.1, 1.1, 1.6, 2.1, 2.6, 3.1, 3.6, 4.1], "epsilon_2": [0.0, 0.481, 2.318, 6.942, 9.6, 10.817, 10.397, 8.786]}, "each_cells_hse06_gap_between_levels_at_gamma_ev": [1.338, 1.55, 0.63, 1.256], "hse06_shift_of_the_spectrum_ev": 0.445, "each_cells_refractive_index": [3.131, 3.016, 3.098, 3.162], "notes_on_the_results": {"why_null": "Values of youngs_modulus_gpa and reuss_lower_bound_on_youngs_modulus_gpa that aren't known to be sound are left out.", "remarks": ["HSE06's highest filled and lowest empty levels at Γ may be a defect's.", "HSE06's shift is how much further apart it puts the six levels on each side of the gap, on average, than r²SCAN does.", "Tauc's line is fitted to the cells' mean r²SCAN spectrum of independent electrons, raised by HSE06's shift, where α is 100,000 to 400,000 cm⁻¹.", "The cells that have a spectrum have a mean density of 4.773 g/cm³.", "The index depends on the place and the shape of its cut. With a linear ramp from 0.2 eV below the cut to 0.2 eV above it, in place of the cap, it would be 3.115."]}, "run_times": ["melt and quench on a learned NEP in LAMMPS, and an anneal on PET-MAD-S 1.6, of which only 4 hot melts are used here, 6 runs (100 atoms): 864 to 1,839 s each on 4 vCPUs (AMD EPYC).", "r²SCAN+rVV10 dynamics in the DFT code, for one of a quench's four stages, 16 runs (100 atoms): 171 to 221 s each on one H100.", "r²SCAN+rVV10 relaxation, 4 runs (100 atoms): 233 to 377 s each on 8 vCPUs (AMD EPYC, Intel Xeon).", "r²SCAN optical spectrum and HSE06 levels in the DFT code, 4 runs (100 atoms): 149 to 468 s each on 16 vCPUs (AMD EPYC, Intel Xeon).", "r²SCAN+rVV10 elastic constants in the DFT code, with the ions' moves proposed by the learned potential PET-MAD-S 1.6, 4 runs (100 atoms): 195 to 360 s each on 16 vCPUs (AMD EPYC).", "r²SCAN response to a field in the DFT code, 4 runs (100 atoms): 23 to 34 s each on one H100.", "r²SCAN+rVV10 force constants in the DFT code, along moves proposed by the learned potential PET-MAD-S 1.6, 4 runs (100 atoms): 165 to 496 s each on 16 vCPUs (AMD EPYC, Intel Xeon)."]}